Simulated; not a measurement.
{"formula": "Ba2HfTiS6", "space_group": "R-3m", "property": "relaxed structure and formation energy", "method": {"name": "r²SCAN", "program": "dft", "known_error": "On compounds other than oxides and halides in our tests, it missed measured formation enthalpies by 0.06 eV per atom and volumes by 1.6% on average. Its competing phases and elements may have used any of our builds. Put on one zero, their energies agreed within 0.13 meV per atom in nine of ten, but about one magnetic run in fifty ended in another state."}, "notes": ["A learned potential took the relaxation's first steps, and DFT finished it. No distortion of lower symmetry was looked for, except any that an order of spins or orbitals brings, so the crystal may be unstable against one.", "The values with spin–orbit coupling rest on a further run, with no atom moved. All the others leave it out.", "The hull is built from a list of measured and predicted phases of these elements, in the same method. Most of those were relaxed by a learned potential and then loosely by DFT, which in a few left the potential's cell as it was.", "In our tests the cohesive energies of 22 transition metals missed by 0.4 eV per atom on average, and a compound carries its elements' errors in proportion.", "A label such as Ba1 counts that element's sites, in the structure's order.", "Our list of phases has no other structure of this formula, so none was compared."], "caution": "Some of these results are doubtful; see the notes after them.", "values": {"formation_energy_eV_per_atom": -2.009, "energy_above_hull_meV_per_atom": 36, "cohesive_energy_eV_per_atom": 5.29, "band_gap_eV": 0.21, "gap_is_direct": true, "least_direct_gap_eV": 0.21, "density_g_per_cm3": 4.77, "volume_Å3_per_atom": 24.14, "magnetic_order": "none", "formation_energy_with_spin_orbit_eV_per_atom": -2.009, "band_gap_with_spin_orbit_eV": 0.21, "least_direct_gap_with_spin_orbit_eV": 0.21, "dimensions_of_bonding": 3, "is_polar": false, "nearest_neighbours_Å": {"Ti–S": 2.4, "Hf–S": 2.47, "Ba–S": 3.46}, "neighbours": {"Ba1 and Ba2": "12 S at 3.46 to 3.60 Å", "Hf": "6 S (3 at 2.47 and 3 at 2.54 Å) and 1 Ti at 3.05 Å [HfS₆ octahedron, angles 84 to 92°]", "Ti1": "6 S at 2.40 Å [TiS₆ octahedron]", "Ti2": "6 S at 2.44 Å and 2 Hf at 3.05 Å [TiS₆ octahedron]", "S1 and S2": "1 Ti at 2.40 to 2.44 Å, 1 Hf at 2.47 to 2.54 Å (Ti–S–Hf 75 to 178°) and 4 Ba at 3.46 to 3.60 Å"}, "lowest_mixture_of_other_formulas": [{"formula": "BaHfS3", "space_group": "Pnma", "share_of_atoms": 0.5, "formation_energy_eV_per_atom": -2.14, "structure_is_from": "the Materials Project"}, {"formula": "BaTiS3", "space_group": "Cc", "share_of_atoms": 0.5, "formation_energy_eV_per_atom": -1.951, "structure_is_from": "Alexandria"}], "energy_above_that_mixture_meV_per_atom": 36}, "structure": {"cell": {"a": 6.917, "c": 34.956}, "sites": [["Ba", "6c", 0, 0, 0.1266], ["Ba", "6c", 0, 0, 0.2915], ["Hf", "6c", 0, 0, 0.4128], ["Ti", "3a", 0, 0, 0], ["Ti", "3b", 0, 0, 0.5], ["S", "18h", 0.1625, 0.8375, 0.0399], ["S", "18h", 0.1643, 0.8357, 0.4585]], "relaxed_in": "r²SCAN", "before_relaxation": {"source": "a calculated one from the Alexandria database", "space_group": "R-3m", "cell": {"a": 6.943, "c": 35.073}, "sites": [["Ba", "6c", 0, 0, 0.1263], ["Ba", "6c", 0, 0, 0.2919], ["Hf", "6c", 0, 0, 0.4131], ["Ti", "3a", 0, 0, 0], ["Ti", "3b", 0, 0, 0.5], ["S", "18h", 0.1626, 0.8374, 0.04], ["S", "18h", 0.1646, 0.8354, 0.4586]]}}, "notes_on_the_results": {"notes": ["With a gap as narrow as this crystal's, r²SCAN can put the wrong valley lowest, as it does in Ge.", "Through its 12 S, Ba1 shares faces with 7 Ba, 3 Hf and 4 Ti, and corners with 9 Ba and 3 Hf. Through its 12 S, Ba2 shares faces with 7 Ba, 4 Hf and 3 Ti, and corners with 9 Ba and 3 Ti. Through its 6 S, Hf shares faces with 7 Ba and 1 Ti, and corners with 3 Ba and 3 Ti. Through its 6 S, Ti1 shares faces with 8 Ba, and corners with 6 Hf. Through its 6 S, Ti2 shares faces with 6 Ba and 2 Hf, and corners with 6 Ba.", "The formation energy is relative to bcc Ba, hcp Hf, ω-Ti (lower in r²SCAN than its usual form) and orthorhombic S₈.", "No moments survive from a start with parallel spins.", "The band gap is direct, at Γ.", "Spin–orbit coupling changes the gap by at most a third, and on average narrows the direct gaps by under a third of the least one, so the bands are taken not to be inverted by it.", "In r²SCAN, a gap as narrow as this crystal's is often half the real one, or less."]}, "run_times": {"relaxation_and_ground_state": ["The learned potential PET-MAD, first guess at the structure, which DFT may not use (20 atoms): 15 s on 4 vCPUs (Intel Xeon).", "r²SCAN single point, 5 runs (20 atoms): from 9 s (32 k-points, light settings) to 23 s (32 k-points, spin-polarised, light settings) on 4 vCPUs (AMD EPYC), summing to 85 s.", "r²SCAN single point (20 atoms, 128 k-points): 11 s on 16 vCPUs (AMD EPYC).", "r²SCAN relaxation (20 atoms, 49 k-points, 6 steps): 11 s on 16 vCPUs (AMD EPYC).", "r²SCAN single point with band energies (20 atoms, 49 k-points, bands at 35 k-points): 11 s on 16 vCPUs (AMD EPYC).", "r²SCAN single point with band energies (20 atoms, 49 k-points, bands at 3 k-points): 15 s on 4 vCPUs (AMD EPYC).", "r²SCAN+SOC single point with band energies, 2 runs (20 atoms, 32 k-points): 20 s (bands at 9 k-points) and 41 s (with a search for the band edges over many further k-points) on 16 vCPUs (AMD EPYC).", "Together these used 33 vCPU-minutes."]}}